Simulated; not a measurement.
{"formula": "BaZrSi3O9", "space_group": "P-6c2", "property": "vacancy", "of": {"defect": "Ba vacancy", "charge": 0}, "method": {"name": "r²SCAN supercell, relaxed in a fixed cell", "program": "dft", "known_error": "In 25 pure metals the vacancy's energy was 0.3 eV from the measured one on average and up to 1.1 eV off, and five vacancies other than O's in compounds with a gap were 0.2 to 1.1 eV too low; no alloy or metallic compound was checked, and of magnetic compounds only two oxides, whose O vacancies were 0.3 and 0.9 eV too high."}, "notes": ["It is in a supercell of 84 atoms that repeats every 10.1 Å.", "In the compound the chemical potential of Ba is at most its element's, and wherever it is lower, the vacancy costs less by as much.", "Only the neutral defect was calculated, though in a crystal with a gap a charged one may cost less.", "The remaining notes are on the crystal's structure and ground state.", "The gap in r²SCAN is typically 20 to 30% too narrow, by our tests."], "caution": "Some of these results are doubtful; see the notes after them.", "values": {"formation_energy_with_its_atom_put_in_its_element_eV": 11.62, "the_same_with_no_atom_moved_eV": 12.27, "element_as": "bcc Ba (space group Im-3m)", "change_of_net_moment_muB": 2.0}, "structure": {"cell": {"a": 6.785, "c": 10.059}, "sites": [["Ba", "2a", 0, 0, 0], ["Zr", "2c", "1/3", "2/3", 0], ["Si", "6k", 0.4436, 0.054, 0.25], ["O", "6k", 0.4213, 0.2842, 0.25], ["O", "12l", 0.0857, 0.4061, 0.117]], "relaxed_in": "r²SCAN", "starting_structure": "a calculated one from the Materials Project"}, "ground_state": {"method": "r²SCAN", "program": "dft", "energy_above_hull_meV_per_atom": 0, "magnetic_order": "none"}, "notes_on_the_results": {"notes": ["Relaxing moves the nearest atoms: 6 O by 0.15 Å outwards.", "The crystal's gap in r²SCAN is 5.38 eV, and the vacancy leaves 2.0 holes in the valence band or near it. Electrons or holes crowd the band of so small a cell, and an estimate of that, 0.06 eV, has been taken off the energy.", "Many real oxides, nitrides and halides trap a hole on one or two anions beside a cation's vacancy, and a functional without exact exchange tends to spread it. So such a vacancy's empty levels may lie much deeper in the gap, and nothing here shows that it is a shallow acceptor.", "A learned potential (PET-OMat) gave DFT its first guess, and found no other low minimum by pushing the atoms around this vacancy. Four further starting structures for DFT had a new bond between two of the vacancy's anions. Those gave no clearly lower form."]}, "run_times": {"this_property": ["The learned potential PET-OMat, relaxations of a supercell with a vacancy (83 atoms, 1 defect position): 95 s on 16 vCPUs (Intel Xeon).", "r²SCAN relaxation in a fixed cell, 11 runs (2×2×2 k-mesh): from 31 s (84 atoms, 7 steps) to 2.3 min (83 atoms, spin-polarised, 3 steps) on 16 vCPUs (Intel Xeon), summing to 17 min.", "r²SCAN single point, 22 runs (83 atoms, spin-polarised): from 30 s to 2.1 min (both of those: 2×2×2 k-mesh) on 16 vCPUs (Intel Xeon), summing to 27 min.", "r²SCAN single point, 2 runs (28 atoms): 29 s (24 k-points) and 48 s (81 k-points) on 4 vCPUs (Intel Xeon).", "Together these used 12 vCPU-hours.", "Its runs, timed or not, include those on the perfect crystal, but not any shared ones behind its element's energy."]}}